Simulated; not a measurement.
{"step": "Ru(hfac)* + O* → Ru(CF3C(O)CC(CF3)O)* + OH*", "abbreviations": {"hfac": "hexafluoroacetylacetonate, C5HO2F6"}, "face": "Ru(0001)", "about": "Part of a network of reactions for the thermal atomic layer deposition of Ru on itself. The slab was cut from the crystal at rev-vdW-DF2's lattice (a = 2.711, c = 4.276 Å), and is 6.4 Å thick, with its lowest 50% of atoms held. In rev-vdW-DF2's tests of this slab with Cl, CO and an adatom, a finer k-mesh than the energies' moved an energy of adsorption by up to 0.01 eV (0.5%), a wider cell (where the site was the same) by 0.01 eV (0.6%), and more held layers by 0.07 eV (3.3%), where the percentages are of those energies' mean size.", "method": "Plane-wave PAW DFT in our DFT code. rev-vdW-DF2 made the structures and vibrations, from starts that learned potentials proposed, and r²SCAN+rVV10, optB88-vdW and RPBE are single points on those structures. optB88-vdW is close kin to rev-vdW-DF2, so their agreement shows little, and RPBE has no dispersion, so it binds large fragments too weakly. A star marks what is adsorbed. Each fragment is alone in its cell on a clean face, where a film that grows is crowded and rough. Energies are electronic, with no zero-point energy unless they say so. The slab is Ru100, with its lowest 50 atoms held, in a cell of 1.59 nm² by 25 Å, with a dipole correction. Its k-mesh is 2×2 shifted for structures and 3×3 shifted for energies, which are extrapolated from a Gaussian smearing of 0.2 eV. Each energy had a search for lower electronic states. rev-vdW-DF2's also tested for a magnet, and the other methods have spin only where it found one. Wavenumbers are with the slab held still, so by the reduced mass the stretch of a bond to one of its atoms is too low, by up to about half where that atom is much the lighter. Reactants and products are each at their lowest found, and apart, from runs that aren't among those timed here. Atoms count as bonded within 1.22 times the sum of their covalent radii plus 0.1 Å, and hollows of different stacking aren't told apart.", "search": "The learned potential PET-MAD began 18 scans and 40 guesses with the bonds half made, and refined the lowest, which it also tried at 24 other places. Another learned potential climbed from 32 copies of the lowest tops. A second search began from a low pose of Ru(hfac)* that DFT had relaxed. DFT tried 4 of the lowest paths, and a lower one may exist. Moves between sites and conformers are taken to be faster than the step. One calculator jumped between all these structures, which is the likely cause of any warning on its trajectory's energy.", "known_errors": ["Against 15 barriers of small molecules on Ru, Rh, Ir and NiAl, derived from measurements (three are those of functionals that match molecular beams, one of them RPBE), the mean absolute error was 0.41 eV (46% of the mean size) in rev-vdW-DF2, 0.50 (55%) in r²SCAN+rVV10, 0.35 (39%) in optB88-vdW and 0.16 (18%) in RPBE. On average rev-vdW-DF2 put the 7 from the gas 0.56 eV (77%) too low, the 5 splittings on the surface 0.29 eV (31%) too low and the 3 recombinations 0.28 eV (22%) too high. In rev-vdW-DF2, 29 differences between them of over 0.2 eV (0.87 on average) were 58% off, and 86% had the right sign. So rev-vdW-DF2 missed our pass mark (0.2 eV and 25%, with differences under 50% off and 85% right in sign). RPBE met it. Trends between faces are barely tested. No measured case had a halogen, a precursor or a large ligand, or was on Mo or a silicide.", "In all 26 whole reactions that were checked against tabulated enthalpies (of metal halides, carbonyls and RuO₄), all four methods put the way from the gaseous precursor to the film too far uphill, by a mean 1.6 to 1.9 eV a molecule (47% to 57% of the mean size). Their spread doesn't show this error, and how it's shared among the steps is unknown.", "A random 162 steps were searched again on PET-MAD alone, about three times as hard and from another seed. In rev-vdW-DF2 its top was over 0.1 eV lower (about 14% of a typical barrier) in 24, and that much higher in 11. Only 10 of the lower ones were converged saddles that lead to the products, and those were at most 0.5 eV lower.", "As a test of the program alone, VASP made r²SCAN+rVV10 single points on the same structures for 1099 steps of smaller fragments without spin. Its barriers differed from our DFT code's by a mean 0.004 eV (0.6% of their mean size), and by at most 0.03."], "outcome": "The top is a saddle that was converged on DFT's forces, with a negative curvature along its mode. DFT relaxations from its two sides gave the structures before and after it. Those could stop at 0.05 eV/Å, so either may be a shelf and no true minimum.", "top_above_the_reactants_eV": {"rev-vdW-DF2": 1.51, "r²SCAN+rVV10": 1.73, "optB88-vdW": 1.57, "RPBE": 1.34, "range": "0.39 eV, 25% of their mean size (0.22 eV without RPBE)"}, "reaction_energy_eV": {"rev-vdW-DF2": 0.5, "r²SCAN+rVV10": 0.63, "optB88-vdW": 0.58, "RPBE": 0.38, "range": "0.25 eV, 48% of their mean size (0.13 eV without RPBE)", "signs": "agree"}, "rates": {"about": "By transition-state theory, at kT/h over the highest in free energy of the top and the two sides, with no tunnelling, diffusion or count of equivalent paths. Where two fragments meet, a constant is per site, and is to be multiplied by both coverages. The adsorbate's atoms vibrate harmonically on a rigid slab, with imaginary modes and those under 50 cm⁻¹ raised to that, which understates the entropy of what is loosely bound.", "°C": [200, 300, 400], "forward": {"rev-vdW-DF2_zero_point_change_to_the_top_eV": -0.16, "rev-vdW-DF2_prefactor_over_the_top_at_300_°C_per_s": "1.3e+13", "log10_rate_constant_per_s": {"rev-vdW-DF2": [-1.3, 1.3, 3.1], "r²SCAN+rVV10": [-3.7, -0.7, 1.4], "optB88-vdW": [-1.9, 0.7, 2.6], "RPBE": [0.5, 2.8, 4.4], "range": [4.2, 3.5, 3.0], "range_without_RPBE": [2.4, 2.0, 1.7]}}, "backward": {"rev-vdW-DF2_zero_point_change_to_the_top_eV": -0.1, "rev-vdW-DF2_prefactor_over_the_top_at_300_°C_per_s": "3.2e+12", "log10_rate_constant_per_s": {"rev-vdW-DF2": [2.8, 4.5, 5.7], "r²SCAN+rVV10": [1.8, 3.7, 5.0], "optB88-vdW": [3.1, 4.7, 5.9], "RPBE": [3.3, 4.9, 6.0], "range": [1.5, 1.2, 1.0], "range_without_RPBE": [1.3, 1.0, 0.9]}}}, "in_rev-vdW-DF2": {"apart": {"Ru(hfac)*": "Ru to 3 Ru; C to 1 Ru (×3); O to 1 Ru", "O*": "O to 3 Ru", "Ru(CF3C(O)CC(CF3)O)*": "Ru to 4 Ru; C to 1 Ru (×2); C to 3 Ru; O to 1 Ru", "OH*": "O to 3 Ru"}, "along_the_path": {"before": {"eV_against_the_top_on_the_structures_mesh": -0.73, "parting_C4–H5_Å": 1.11, "forming_H5–O16_Å": 2.08, "bonded": "Ru to 4 Ru; O to 1 Ru; C to 1 Ru (×2); C to 2 Ru; O to 3 Ru"}, "top": {"eV_against_the_top_on_the_structures_mesh": 0.0, "parting_C4–H5_Å": 1.42, "forming_H5–O16_Å": 1.3, "bonded": "Ru to 3 Ru; O to 1 Ru; C to 1 Ru (×2); H to 1 Ru; O to 3 Ru"}, "after": {"eV_against_the_top_on_the_structures_mesh": -1.04, "parting_C4–H5_Å": 4.36, "forming_H5–O16_Å": 0.98, "bonded": "Ru to 4 Ru; O to 1 Ru; C to 1 Ru (×2); C to 3 Ru; O to 3 Ru"}}, "at_the_top": {"bonds_to_the_slab_Å": {"Ru1–Ru(s)": [2.29, 2.37, 2.65], "O2–Ru(s)": [2.08], "C4–Ru(s)": [2.15], "H5–Ru(s)": [1.95], "C6–Ru(s)": [2.22], "O16–Ru(s)": [2.09, 2.1, 2.2]}, "own_bonds_Å": {"O2–C3": 1.29, "C3–C4": 1.43, "C4–C6": 1.49, "Ru1–O7": 1.91, "C6–O7": 1.38, "C6–C8": 1.54, "C8–F9": 1.35, "C8–F10": 1.4, "C8–F11": 1.34, "C3–C12": 1.55, "C12–F13": 1.36, "C12–F14": 1.34, "C12–F15": 1.35}, "bader_charge_e": -1.59, "bader_charges_e": {"Ru1": 0.37, "O2": -1.06, "C3": 0.73, "C4": -0.35, "C6": 0.45, "O7": -0.95, "C8": 1.7, "F9": -0.64, "F10": -0.63, "F11": -0.61, "C12": 1.78, "F13": -0.63, "F14": -0.62, "F15": -0.62, "O16": -0.92}, "work_function_eV": {"clean": 5.29, "with_it": 5.54}, "d_band_centre_of_the_bonded_atoms_when_clean_eV": -1.46, "largest_move_of_a_slab_atom_Å": 0.19, "wavenumbers_cm-1": "1482i 26 54 60 71 89 97 121 124 140 148 170 203 218 229 245 267 287 298 329 381 393 414 467 478 493 505 533 561 613 640 653 671 726 770 803 951 994 1061 1071 1110 1112 1137 1150 1199 1274 1285 1377", "structure_Å": "Ru1 0.00 0.00 1.78; O2 -5.43 1.35 2.08; C3 -4.32 0.84 2.49; C4 -3.75 -0.34 1.93; H5 -4.87 -1.21 1.93; C6 -2.46 -1.02 2.26; O7 -1.49 -0.29 2.94; C8 -2.57 -2.35 3.02; F9 -1.37 -2.95 3.16; F10 -3.39 -3.27 2.39; F11 -3.10 -2.19 4.25; C12 -3.76 1.53 3.76; F13 -2.68 2.29 3.47; F14 -4.69 2.34 4.30; F15 -3.40 0.63 4.70; O16 -5.87 -1.92 1.48; Ru(s) -1.76 -1.14 0.16; Ru(s) 1.10 -1.19 0.06; Ru(s) -0.37 1.44 0.03; Ru(s) -5.81 1.28 0.03; Ru(s) -4.44 -1.08 0.03; Ru(s) -7.16 -1.14 0.04; Ru(s) -5.83 -3.44 0.04"}}, "notes": ["Whatever has over nine atoms other than H is in a wider cell than the rest. Each energy is taken against its own cell's clean slab."], "run_times": ["a search for a fragment's poses with the learned potential PET-MAD (115 atoms): 988 s on 16 vCPUs (AMD EPYC).", "a search for a step's saddles with the learned potential PET-MAD, 2 runs (116 atoms): 2,013 to 2,555 s each on 16 vCPUs (AMD EPYC, Intel Xeon).", "rev-vdW-DF2 search for a saddle and its ends in our DFT code, with the learned potential PET-MAD choosing the steps, 3 runs (116 atoms): 1,389 to 6,886 s each on 16 vCPUs (AMD EPYC, Intel Xeon).", "rev-vdW-DF2 relaxation of a slab in our DFT code (100 atoms): 82 s on 16 vCPUs (AMD EPYC).", "rev-vdW-DF2 single point on a slab in our DFT code, with a search for lower electronic states, 3 runs (100 to 116 atoms): 47 to 816 s each on 16 vCPUs (AMD EPYC).", "r²SCAN+rVV10 single point on a slab in our DFT code, with a search for lower electronic states, 2 runs (100 to 116 atoms): 266 to 656 s each on 16 vCPUs (AMD EPYC).", "optB88-vdW single point on a slab in our DFT code, with a search for lower electronic states, 2 runs (100 to 116 atoms): 78 to 168 s each on 16 vCPUs (AMD EPYC, Intel Xeon).", "RPBE single point on a slab in our DFT code, with a search for lower electronic states, 2 runs (100 to 116 atoms): 54 to 83 s each on 16 vCPUs (AMD EPYC).", "searches for saddles and their ends with a learned potential, and not DFT (116 atoms): 20 s on one shared H100.", "rev-vdW-DF2 force constants of an adsorbate by finite differences in our DFT code, 3 runs (116 atoms): 1,747 to 3,772 s each on 16 vCPUs (Intel Xeon)."]}